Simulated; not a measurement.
{"formula": "Mg6RhAg", "space_group": "I4/mmm", "property": "Bader charges", "method": {"name": "r²SCAN, with Bader's analysis of the density", "program": "our DFT code", "known_error": "In our tests on over 100 crystals, our DFT code's and VASP's mean charges of an element differed by 0.01 e in the median, and by about 0.3 e at most, in perchlorates, where our DFT code's match a calculation with all the electrons."}, "notes": ["Sites are numbered by element in the order of the structure's list, and are given only where an element's atoms differ by 0.05 e or more.", "A Bader charge is not an oxidation state: in a salt it's usually smaller, and in an alloy it also counts how the atoms share the space.", "Our own script averages the atoms' charges, and gives any maximum of the density on a bond between two like atoms of a non-metal or metalloid to those atoms.", "Electrons between the atoms, as in an electride, count as an atom's unless the density has a maximum there."], "values": {"mean_charges_e": {"Mg": 0.92, "Rh": -3.67, "Ag": -1.82}, "charges_of_unlike_sites_e": {"Mg1": -0.1, "Mg2": 1.42}, "mean_basin_volumes_Å3": {"Mg": 12.9, "Rh": 44.9, "Ag": 31.1}}, "structure": {"cell": {"a": 4.598, "c": 14.49}, "sites": [["Mg", "4e", 0, 0, 0.2428], ["Mg", "8g", 0, 0.5, 0.1044], ["Rh", "2a", 0, 0, 0], ["Ag", "2b", 0, 0, 0.5]], "relaxed_in": "r²SCAN", "starting_structure": "a calculated one from the Alexandria database"}, "ground_state": {"method": "r²SCAN", "program": "our DFT code", "energy_above_hull_meV_per_atom": 40, "magnetic_order": "none"}, "run_times": {"this_property": ["Our DFT code, r²SCAN single point with Bader charges (8 atoms, 576 k-points): 26 s on 4 vCPUs (AMD EPYC)."]}}